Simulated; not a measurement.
{"material": "amorphous Hf₅₀Lu₃₀La₁₂Si₈ oxide", "family": "amorphous high-κ oxides", "design": {"base": "Hf", "second": "Lu", "second_percent": 30, "third": "Si", "third_percent": 8, "fourth": "La", "fourth_percent": 12, "nitrogen": 0}, "nominal_atomic_percent": {"Hf": 17.92, "La": 4.3, "Lu": 10.75, "O": 64.16, "Si": 2.87}, "method": "One cell of this glass, which learned potentials quenched from the melt and DFT then relaxed. One cell's values scatter about the glass's. Springs kept the hot anions from pairing. So fast a quench leaves more disorder than a real glass has, and the composition may really crystallise or unmix. VASP then calculated the cells in r²SCAN+rVV10 at one k-point, without spin. A learned potential proposes how the ions follow a strain or a field, and directions in which it slides are pinned. That can leave one cell's modulus a fifth too high. The moduli are Voigt's averages, an upper bound. Neighbours are counted within 1.32 times the cation's usual distance to its three nearest anions, and their means are over the cations. The mean bond length averages each kind of bond's median. The formation energy is from the elements' crystals and molecules, with no correction. The electrons' responses are plain r²SCAN's. The spectrum is of independent electrons on a finer mesh, with the empty bands raised by HSE06's shift. Tauc's line is fitted where α is 30,000 to 200,000 per cm, and no gap is given where it ends well below the cells' lowest transitions. The index is at 633 nm, from ε∞ in a finite field, with that spectrum's dispersion.", "check_against_measurements": {"summary": "Against measurements on dense films and bulk glasses of oxides and oxynitrides, this method's mean error, and its root-mean-square error in a change, were: density 1% low and 5% (45 cases); Young's modulus 18% low and 21% (29 cases); index 1% high and 3% (34 cases); dielectric constant κ 3% low and 37% (76 cases); Tauc gap 13% low and 23% (31 cases, and 1 with no value). Over amorphous materials of all sorts, they were 1% high and 2% for 50 bond lengths, and 1% high and 13% for 53 coordination numbers. No formation energy or thermal conductivity was compared.", "properties": {"density": {"bar": "met", "least_change_taken_as_resolved": "12%"}, "Young's modulus": {"bar": "missed, with an error in a change of 21% (23% among films), against a bar of 11% and 64% for predicting no change", "least_change_taken_as_resolved": "26%"}, "refractive index": {"bar": "missed, with an error in a change of 4.1% among films, against a bar of 3.5% and 19% for predicting no change", "least_change_taken_as_resolved": "7%"}, "dielectric constant κ": {"bar": "missed, with an error in a change of 37% (45% among films), against a bar of 15% and 90% for predicting no change", "least_change_taken_as_resolved": "57%"}, "Tauc gap": {"bar": "missed, with an error in a change of 23%, against a bar of 9% and 39% for predicting no change", "least_change_taken_as_resolved": "26%"}, "mean bond length": {"bar": "missed, with an error in a change of 2.7% among films, against a bar of 2% and 22% for predicting no change", "least_change_taken_as_resolved": "4%"}, "mean coordination number": {"bar": "missed, with an error in a change of 13% (15% among films), against a bar of 10% and 69% for predicting no change", "least_change_taken_as_resolved": "17%"}}}, "atoms_in_the_cell": {"Hf": 18, "La": 5, "Lu": 11, "O": 64, "Si": 2}, "density_g_per_cm3": 8.625, "youngs_modulus_gpa": 141.989, "mean_coordination": 6.278, "mean_bond_length_angstrom": 2.206, "formation_energy_ev_per_atom": -3.719, "bulk_modulus_gpa": 114.676, "shear_modulus_gpa": 54.88, "failures": [], "structure_from_the_learned_potential": {"cubic_cell_side_angstrom": 11.029, "positions_angstrom": {"Hf": [[4.142, 6.486, 4.555], [0.277, 5.523, 0.345], [0.877, 0.715, 6.103], [10.778, 9.299, 4.141], [8.602, 7.127, 1.591], [3.271, 2.01, 4.687], [5.623, 3.773, 6.007], [9.451, 5.573, 8.263], [7.796, 0.1, 1.017], [8.068, 2.351, 9.69], [9.376, 6.139, 4.988], [10.792, 1.893, 0.681], [10.636, 9.49, 0.53], [6.242, 1.316, 3.745], [0.938, 3.925, 3.793], [7.424, 9.124, 4.21], [0.731, 3.224, 8.891], [8.308, 3.899, 2.108]], "La": [[9.459, 9.095, 7.517], [1.541, 7.233, 6.448], [2.18, 10.237, 9.192], [6.411, 6.966, 6.892], [4.371, 3.323, 1.512]], "Lu": [[6.412, 5.138, 10.219], [6.972, 8.49, 9.895], [5.108, 0.653, 10.638], [2.525, 10.706, 1.864], [6.474, 0.4, 7.275], [4.091, 9.805, 4.684], [4.155, 2.823, 8.72], [3.627, 6.166, 8.7], [1.648, 7.076, 2.832], [9.596, 1.04, 3.675], [8.897, 2.993, 6.261]], "O": [[3.86, 6.459, 6.563], [9.125, 10.102, 5.006], [0.594, 0.103, 3.959], [10.97, 9.503, 9.609], [1.42, 2.53, 5.299], [0.474, 9.591, 6.21], [8.119, 1.661, 7.856], [10.492, 7.429, 0.799], [8.186, 5.136, 6.467], [10.316, 6.798, 6.836], [6.606, 4.33, 1.317], [3.602, 2.155, 10.772], [9.159, 8.577, 3.0], [2.863, 0.237, 5.737], [7.145, 9.487, 7.856], [0.978, 0.28, 0.443], [4.086, 0.596, 3.432], [6.069, 9.829, 0.586], [10.056, 1.383, 5.733], [6.056, 2.856, 9.973], [10.373, 3.779, 7.602], [4.735, 0.648, 8.495], [8.163, 7.765, 5.511], [2.732, 8.101, 4.527], [5.586, 7.003, 9.062], [0.085, 5.505, 9.377], [8.586, 2.201, 0.79], [9.803, 0.124, 1.575], [5.777, 5.432, 4.944], [4.216, 5.265, 10.874], [2.474, 2.828, 2.942], [6.768, 2.17, 5.813], [2.267, 5.44, 4.517], [9.398, 5.108, 0.872], [2.148, 6.723, 0.555], [8.441, 5.78, 3.179], [0.966, 9.131, 2.239], [8.406, 7.283, 8.646], [3.82, 6.136, 2.436], [2.494, 7.978, 8.452], [0.723, 5.262, 2.316], [0.053, 7.277, 4.366], [8.193, 4.37, 9.312], [10.58, 2.719, 2.577], [7.967, 2.542, 3.622], [7.616, 10.922, 3.063], [7.313, 0.443, 10.12], [1.291, 1.388, 8.034], [3.441, 10.333, 0.019], [0.852, 3.529, 0.0], [5.431, 4.534, 7.904], [10.18, 2.06, 9.805], [5.481, 8.139, 4.931], [2.489, 4.223, 8.612], [7.323, 6.835, 0.15], [6.032, 1.355, 1.643], [6.11, 10.701, 5.114], [4.159, 9.253, 2.536], [4.706, 7.709, 0.544], [6.645, 8.189, 2.471], [5.016, 2.977, 4.022], [10.251, 4.348, 4.838], [8.602, 9.261, 0.322], [4.017, 2.738, 6.454]], "Si": [[3.727, 6.46, 0.834], [5.37, 8.755, 1.602]]}}, "structure_relaxed_by_dft": {"cubic_cell_side_angstrom": 10.999, "positions_angstrom": {"Hf": [[4.124, 6.462, 4.54], [0.28, 5.51, 0.335], [0.873, 0.721, 6.095], [10.758, 9.276, 4.132], [8.585, 7.114, 1.579], [3.254, 2.012, 4.685], [5.596, 3.779, 6.002], [9.428, 5.553, 8.235], [7.783, 0.096, 1.025], [8.04, 2.33, 9.668], [9.353, 6.124, 4.971], [10.755, 1.892, 0.664], [10.617, 9.462, 0.527], [6.221, 1.323, 3.739], [0.93, 3.906, 3.774], [7.405, 9.101, 4.205], [0.714, 3.227, 8.859], [8.306, 3.899, 2.116]], "La": [[9.446, 9.075, 7.51], [1.535, 7.216, 6.42], [2.183, 10.238, 9.162], [6.405, 6.952, 6.874], [4.381, 3.315, 1.523]], "Lu": [[6.397, 5.122, 10.171], [6.948, 8.497, 9.869], [5.097, 0.627, 10.623], [2.514, 10.737, 1.861], [6.438, 0.398, 7.268], [4.073, 9.782, 4.677], [4.123, 2.815, 8.716], [3.598, 6.179, 8.701], [1.64, 7.076, 2.797], [9.567, 1.033, 3.661], [8.851, 2.991, 6.214]], "O": [[3.846, 6.414, 6.549], [9.106, 10.084, 4.992], [0.617, 0.117, 3.943], [10.92, 9.471, 9.563], [1.407, 2.535, 5.298], [0.483, 9.565, 6.19], [8.098, 1.647, 7.832], [10.499, 7.41, 0.826], [8.151, 5.134, 6.451], [10.293, 6.766, 6.803], [6.607, 4.32, 1.312], [3.561, 2.111, 10.786], [9.139, 8.571, 2.989], [2.857, 0.244, 5.732], [7.108, 9.442, 7.807], [0.968, 0.275, 0.406], [4.102, 0.607, 3.424], [6.056, 9.799, 0.621], [10.031, 1.369, 5.727], [6.029, 2.822, 9.955], [10.343, 3.775, 7.557], [4.684, 0.63, 8.482], [8.163, 7.747, 5.49], [2.716, 8.079, 4.508], [5.559, 7.011, 9.043], [0.093, 5.491, 9.336], [8.561, 2.184, 0.785], [9.789, 0.123, 1.568], [5.764, 5.423, 4.92], [4.205, 5.218, 10.835], [2.447, 2.773, 2.922], [6.726, 2.164, 5.806], [2.258, 5.409, 4.506], [9.379, 5.101, 0.862], [2.154, 6.707, 0.51], [8.424, 5.771, 3.165], [0.974, 9.134, 2.228], [8.394, 7.264, 8.633], [3.805, 6.088, 2.424], [2.489, 8.003, 8.4], [0.747, 5.234, 2.29], [0.041, 7.25, 4.333], [8.194, 4.341, 9.297], [10.528, 2.732, 2.553], [7.957, 2.555, 3.643], [7.597, 10.901, 3.064], [7.296, 0.402, 10.083], [1.302, 1.392, 8.019], [3.432, 10.268, 0.021], [0.833, 3.519, 10.988], [5.43, 4.529, 7.904], [10.144, 2.04, 9.762], [5.471, 8.122, 4.936], [2.468, 4.218, 8.596], [7.316, 6.819, 0.136], [6.021, 1.363, 1.641], [6.099, 10.679, 5.102], [4.131, 9.215, 2.536], [4.715, 7.66, 0.548], [6.625, 8.145, 2.482], [4.995, 2.989, 4.016], [10.208, 4.32, 4.809], [8.588, 9.221, 0.344], [3.984, 2.752, 6.45]], "Si": [[3.722, 6.419, 0.823], [5.351, 8.711, 1.615]]}}, "run_times": ["melt and quench on the learned potential PET-MAD-S 1.6 (with VASP's single points, to correct its pressure), 6 runs (98 to 103 atoms): 8,924 to 11,281 s each on 4 vCPUs (AMD EPYC).", "r²SCAN+rVV10 relaxation in VASP, 6 runs (98 to 103 atoms): 1,290 to 4,189 s each on 16 vCPUs (AMD EPYC).", "r²SCAN response to a field in VASP, 4 runs (98 to 103 atoms): 3,430 to 5,725 s each on 16 vCPUs (AMD EPYC).", "r²SCAN+rVV10 force constants in VASP, 4 runs (98 to 103 atoms): 1,913 to 2,663 s each on 16 vCPUs (AMD EPYC).", "r²SCAN+rVV10 elastic constants in VASP, 6 runs (98 to 103 atoms): 1,036 to 13,062 s each on 16 vCPUs (AMD EPYC, Intel Xeon).", "HSE06 levels in VASP, 4 runs (98 to 103 atoms): 475 to 614 s each on 16 vCPUs (AMD EPYC).", "r²SCAN optical spectrum in VASP, 4 runs (98 to 103 atoms): 771 to 1,232 s each on 16 vCPUs (AMD EPYC, Intel Xeon)."]}